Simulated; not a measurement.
{"formula": "LiTiVSe4", "space_group": "Cm", "property": "orbital make-up of the electronic states", "method": {"name": "r²SCAN, with Löwdin's projections of the states", "program": "our DFT code", "known_error": "In our tests on 61 crystals, our DFT code and VASP agreed within 0.05 eV on a centre and 1 point on a share nine times in ten, but another choice of orbitals often changes a share by 10 to 60% of itself, and typically moves a centre by 0.1 eV, or by 0.3 for an early metal's d and 0.7 for a metal's p."}, "notes": ["Our DFT code projects the states on free atoms' orbitals, made orthogonal by Löwdin's method, and our own script averages over energy, so counts and shares are approximate.", "A shell's centre is the mean energy of the middle 80% of its filled states, over all its element's atoms, and its marks are the means around their 10% and 90% points. Its count includes its share of the bonds, so a formally empty shell has one too.", "Energies are from the Fermi level, and states are counted down to −17 eV. A shell may have gaps between its marks, so its centre is a mean and needn't be a level. Weight in a distant band can pull a mark far out, and the centre too.", "Densities of states are of both spins, and are converged to about 5%, except beside narrow peaks and in dips. Those at the Fermi level are averaged over about 0.1 eV, so beside a steep edge they take in its tail.", "The rest of the states lies in shells that aren't named, such as most elements' outer s, or in no orbital, as between the atoms. Most metals' empty p shells aren't projected on, so their neighbours' counts and shares take in part of that weight.", "These states are calculated without spin–orbit coupling, which would split Se 4p.", "The remaining notes are on the crystal's structure and ground state.", "r²SCAN can give a metal moments that are too large, or that the real one lacks, and can choose the wrong order."], "caution": "The crystal's structure or ground state is in some doubt; see the notes after the results.", "structure": {"cell": {"a": 13.181, "b": 3.586, "c": 6.237, "beta": 82.46}, "sites": [["Li", "2a", 0, 0, 0], ["Ti", "2a", 0.2483, 0, 0.2746], ["V", "2a", 0.7515, 0, 0.7497], ["Se", "2a", 0.1332, 0, 0.6272], ["Se", "2a", 0.3622, 0, -0.1041], ["Se", "2a", 0.6362, 0, 0.1228], ["Se", "2a", 0.8671, 0, 0.3886]], "relaxed_in": "r²SCAN", "starting_structure": "a calculated one, made by putting other elements into a structure from the Materials Project or the Crystallography Open Database and relaxing it with the learned potential PET-OMat"}, "values": {"filled_shells": {"Ti 3d": {"electrons_per_atom": 2.6, "centre_eV": -2.99, "lower_mark_eV": null, "upper_mark_eV": -1.0}, "V 3d": {"electrons_per_atom": 3.7, "centre_eV": -1.89, "lower_mark_eV": -4.7, "upper_mark_eV": -0.3}, "Se 4p": {"electrons_per_atom": 4.7, "centre_eV": -3.03, "lower_mark_eV": -4.7, "upper_mark_eV": -1.3}}, "states_at_the_fermi_level_per_eV_per_atom": 0.088, "mean_states_per_eV_per_atom_in_ranges_from_the_fermi_level": {"−1.5 to 0 eV": 0.4, "−0.3 to 0 eV": 0.34, "0 to 0.3 eV": 0.18, "0 to 1.5 eV": 0.65}, "shares_at_the_fermi_level_percent": {"Se 4p": 49, "V 3d": 39, "Ti 3d": 10, "the rest": 2}, "states_at_the_fermi_level_per_eV_per_atom_of_its_element": {"Ti 3d": 0.06, "V 3d": 0.24, "Se 4p": 0.076}}, "ground_state": {"method": "r²SCAN", "program": "our DFT code", "energy_above_hull_meV_per_atom": 8, "magnetic_order": "ferromagnetic", "kind_of_order_is_decided_in_this_method": false}, "notes_on_the_results": {"notes": ["Part of Ti 3d lies far down, among the s bands, which pull its lower mark down to −7.0 eV, so that isn't given as a value.", "Within 1.5 eV of the Fermi level the density of states, per eV and atom and averaged over about 0.1 eV, is highest (1.09) at +1.35 eV. Within 1.5 eV of the Fermi level it is lowest (0.081) at +0.05 eV.", "The remaining notes are on the crystal's structure and ground state.", "The crystal's relaxation moved far from the starting structure.", "Started from a learned potential's guess instead, DFT relaxes the crystal into another form, with space group Cm and 20.57 Å³ per atom, which is 15 meV per atom lower, and which the energy above the hull doesn't count.", "The magnetic order is undecided, since the lowest states are too close to rank with confidence.", "The ground state's bands, in r²SCAN, touch or overlap only slightly, and that functional can close a real gap."]}, "run_times": {"this_property": ["Our DFT code, r²SCAN single point with density of states (7 atoms, 600 k-points, 3,971-point k-mesh for the density of states, spin-polarised): 4.6 min on 16 vCPUs (Intel Xeon)."]}}